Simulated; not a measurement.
{"formula": "Y3RuPt2InSn2", "space_group": "Amm2", "property": "band gap", "method": {"name": "HSE06, without phonons or spin–orbit coupling", "program": "dft", "known_error": "In our tests HSE06 closed several narrow gaps, of up to 0.3 eV, and an optical one of 0.75 eV. A zero can also be false where the real crystal has a lower symmetry."}, "values": {"band_gap_eV": 0.0, "band_gap_with_spin_orbit_eV": null}, "structure": {"cell": {"a": 3.802, "b": 13.245, "c": 7.655}, "sites": [["Y", "2a", 0, 0, 0], ["Y", "4d", 0, 0.2013, 0.3926], ["Ru", "2a", 0, 0, 0.6045], ["Pt", "4e", 0.5, 0.1672, 0.0942], ["In", "2b", 0.5, 0, 0.3352], ["Sn", "4e", 0.5, 0.1293, 0.7241]], "relaxed_in": "r²SCAN", "starting_structure": "a calculated one from the Open Quantum Materials Database"}, "ground_state": {"method": "r²SCAN", "program": "dft", "energy_above_hull_meV_per_atom": 0, "band_gap_eV": 0.0, "band_gap_with_spin_orbit_eV": 0.0, "magnetic_order": "none"}, "notes_on_the_results": {"notes": ["HSE06 with spin–orbit coupling wasn't run, since so plain a metal would have no gap with it either."]}, "run_times": {"this_property": ["HSE06 single point with band energies (9 atoms, 72 k-points, bands at 9 k-points): 37 s on 16 vCPUs (AMD EPYC)."]}}